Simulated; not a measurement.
{"formula": "SrPd2S4", "space_group": "P2_1/m", "property": "relaxed structure and formation energy", "method": {"name": "r²SCAN", "program": "dft", "known_error": "On compounds other than oxides and halides in our tests, it missed measured formation enthalpies by 0.06 eV per atom and volumes by 1.6% on average. Its competing phases and elements may have used any of our builds. Put on one zero, their energies agreed within 0.13 meV per atom in nine of ten, but about one magnetic run in fifty ended in another state."}, "notes": ["A learned potential took the relaxation's first steps, and DFT finished it. No distortion of lower symmetry was looked for, except any that an order of spins or orbitals brings, so the crystal may be unstable against one.", "The hull is built from a list of measured and predicted phases of these elements, in the same method. Most of those were relaxed by a learned potential and then loosely by DFT, which in a few left the potential's cell as it was.", "In our tests the cohesive energies of 22 transition metals missed by 0.4 eV per atom on average, and a compound carries its elements' errors in proportion.", "A label such as Pd1 counts that element's sites, in the structure's order.", "Our list of phases has no other structure of this formula, so none was compared."], "values": {"formation_energy_eV_per_atom": -0.947, "energy_above_hull_meV_per_atom": 38, "cohesive_energy_eV_per_atom": 4.06, "band_gap_eV": 1.03, "gap_is_direct": false, "least_direct_gap_eV": 1.26, "density_g_per_cm3": 4.79, "volume_Å3_per_atom": 21.25, "magnetic_order": "none", "dimensions_of_bonding": 3, "is_polar": false, "nearest_neighbours_Å": {"S–S": 2.09, "Pd–S": 2.33, "Sr–S": 3.01}, "neighbours": {"Sr": "9 S at 3.01 to 3.47 Å and 1 Pd at 3.41 Å", "Pd1": "4 S (2 at 2.33 and 2 at 2.34 Å) [PdS₄ square]", "Pd2": "5 S (2 at 2.33, 2 at 2.35 and 1 at 3.09 Å) [PdS₄ square, angles 87 to 97°; 1 more S at 3.37 Å]", "S1": "1 S at 2.09 Å, 3 Pd (2 at 2.34 and 1 at 3.09 Å) and 1 Sr at 3.01 Å", "S2": "1 S at 2.09 Å and 4 Sr (1 at 3.22, 1 at 3.33 and 2 at 3.47 Å)", "S3": "3 Pd (2 at 2.33 and 1 at 2.35 Å) and 2 Sr at 3.07 and 3.19 Å"}, "shortest_distances_of_other_pairs_Å": {"Pd–Pd": 3.39}, "lowest_mixture_of_other_formulas": [{"formula": "PdS2", "space_group": "Pbca", "share_of_atoms": 0.429, "formation_energy_eV_per_atom": -0.344, "structure_is_from": "the Materials Project"}, {"formula": "PdS", "space_group": "P4_2/m", "share_of_atoms": 0.286, "formation_energy_eV_per_atom": -0.467, "structure_is_from": "the Materials Project"}, {"formula": "SrS", "space_group": "Fm-3m", "share_of_atoms": 0.286, "formation_energy_eV_per_atom": -2.464, "structure_is_from": "the Materials Project"}], "energy_above_that_mixture_meV_per_atom": 38}, "structure": {"cell": {"a": 6.554, "b": 6.784, "c": 7.04, "beta": 108.08}, "sites": [["Sr", "2e", 0.3024, 0.25, 0.5035], ["Pd", "2a", 0, 0, 0], ["Pd", "2e", 0.522, 0.25, 0.0105], ["S", "2e", 0.0361, 0.25, 0.7827], ["S", "2e", 0.8091, 0.25, 0.4994], ["S", "4f", 0.3701, 0.0083, 0.1585]], "relaxed_in": "r²SCAN", "before_relaxation": {"source": "a calculated one from the Open Quantum Materials Database", "space_group": "P2_1/m", "cell": {"a": 6.584, "b": 6.834, "c": 7.064, "beta": 108.29}, "sites": [["Sr", "2e", 0.3011, 0.25, 0.5037], ["Pd", "2a", 0, 0, 0], ["Pd", "2e", 0.5228, 0.25, 0.0097], ["S", "2e", 0.0348, 0.25, 0.7827], ["S", "2e", 0.8023, 0.25, 0.5015], ["S", "4f", 0.371, 0.0093, 0.1588]]}}, "notes_on_the_results": {"notes": ["Through its 9 S, Sr shares faces with 2 Sr and 1 Pd, edges with 2 Sr and 1 Pd, and corners with 4 Sr and 10 Pd. Through its 4 S, Pd1 shares edges with 2 Pd, and corners with 6 Sr and 4 Pd (Pd–S–Pd 93 to 100°). Through its 5 S, Pd2 shares a face with 1 Sr, edges with 1 Sr and 4 Pd, and corners with 4 Sr and 2 Pd (Pd–S–Pd 100°).", "The formation energy is relative to fcc Sr (ferromagnetic in r²SCAN, unlike the real metal; the moments lower that metal by about 8 meV per Sr atom), fcc Pd (ferromagnetic in r²SCAN, unlike the real metal; the moments lower that metal by about 10 meV per Pd atom) and orthorhombic S₈.", "The relaxed crystal is itself among the listed phases, one built by analogy with a form of BaPd₂S₄.", "No moments survive from a start with parallel spins.", "The band gap is indirect, from a point near k = (0.25, 0.27, 0.15) to the zone-boundary point k = (0.5, 0, −0.5). The least direct gap lies at the zone-boundary point k = (0.5, 0, −0.5). Here k is in the reciprocal axes of the conventional cell.", "At its size, the gap in r²SCAN is typically 20 to 40% too narrow, by our tests, and can be under half the real one."]}, "run_times": {"relaxation_and_ground_state": ["The learned potential PET-MAD, first guess at the structure, which DFT may not use (14 atoms): 11 s on 4 vCPUs (AMD EPYC).", "r²SCAN single point (14 atoms, 36 k-points, spin-polarised): 21 s on 4 vCPUs (AMD EPYC).", "r²SCAN single point (14 atoms, 150 k-points): 8 s on 16 vCPUs (AMD EPYC).", "r²SCAN relaxation (14 atoms, 36 k-points, 5 steps): 8 s on 16 vCPUs (AMD EPYC).", "r²SCAN single point with band energies, 2 runs (14 atoms, 36 k-points): 10 s (bands at 47 k-points) and 17 s (bands at 100 k-points) on 16 vCPUs (AMD EPYC).", "r²SCAN single point with band energies (14 atoms, 36 k-points, bands at 26 k-points): 17 s on 4 vCPUs (AMD EPYC).", "Together these used 15 vCPU-minutes."]}}